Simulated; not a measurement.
{"formula": "Ni12GaSi3", "space_group": "P4/mmm", "property": "relaxed structure and formation energy", "method": {"name": "r²SCAN", "program": "dft", "known_error": "On magnetic metals in our tests, it missed measured formation enthalpies by 0.08 eV per atom and volumes by 2% on average. Its competing phases and elements may have used any of our builds. Put on one zero, their energies agreed within 0.13 meV per atom in nine of ten, but about one magnetic run in fifty ended in another state."}, "notes": ["A learned potential took the relaxation's first steps, and DFT finished it. No distortion of lower symmetry was looked for, except any that an order of spins or orbitals brings, so the crystal may be unstable against one.", "The hull is built from a list of measured and predicted phases of these elements, in the same method. Most of those were relaxed by a learned potential and then loosely by DFT, which in a few left the potential's cell as it was.", "In our tests the cohesive energies of 22 transition metals missed by 0.4 eV per atom on average, and a compound carries its elements' errors in proportion.", "The states at the Fermi level are averaged over about 0.1 eV.", "A label such as Ni1 counts that element's sites, in the structure's order.", "The formation energy is relative to ferromagnetic fcc Ni, α-Ga and diamond Si.", "Our list of phases has no other structure of this formula, so none was compared."], "caution": "Some of these results are doubtful; see the notes after them.", "values": {"formation_energy_eV_per_atom": -0.398, "energy_above_hull_meV_per_atom": 0, "cohesive_energy_eV_per_atom": 4.94, "band_gap_eV": 0.0, "states_at_fermi_level_per_eV_per_atom": 0.56, "unenhanced_sommerfeld_coefficient_mJ_per_K2_per_mol_of_atoms": 1.32, "density_g_per_cm3": 8.43, "volume_Å3_per_atom": 10.57, "magnetic_order": "ferromagnetic", "kind_of_order_is_decided_in_this_method": false, "net_moment_μB_per_formula_unit": 1.62, "dimensions_of_bonding": 3, "is_polar": false, "nearest_neighbours_Å": {"Ni–Si": 2.42, "Ni–Ni": 2.44, "Ni–Ga": 2.46}, "neighbours": {"Ni1": "4 Ga at 2.46 Å and 8 Ni at 2.52 Å [cuboctahedron]", "Ni2, Ni3 and Ni5": "8 Ni at 2.44 to 2.46 Å and 4 Si at 2.45 to 2.47 Å [cuboctahedron]", "Ni4": "2 Si at 2.42 Å, 8 Ni (2 at 2.45, 4 at 2.46 and 2 at 2.52 Å) and 2 Ga at 2.52 Å [cuboctahedron]", "Ga": "12 Ni (4 at 2.46 and 8 at 2.52 Å) [cuboctahedron]", "Si1 and Si2": "12 Ni at 2.42 to 2.47 Å [cuboctahedron]"}, "shortest_distances_of_other_pairs_Å": {"Si–Si": 3.47, "Ga–Ga": 3.48, "Ga–Si": 3.49}, "lowest_mixture_of_other_formulas": [{"formula": "Ni3Si", "space_group": "Pm-3m", "share_of_atoms": 0.5, "formation_energy_eV_per_atom": -0.437, "structure_is_from": "the Materials Project"}, {"formula": "Ni6GaSi", "space_group": "P4/mmm", "share_of_atoms": 0.5, "formation_energy_eV_per_atom": -0.36, "structure_is_from": "the Materials Project"}], "energy_above_that_mixture_meV_per_atom": 0}, "structure": {"cell": {"a": 3.483, "c": 13.933}, "sites": [["Ni", "1a", 0, 0, 0], ["Ni", "1b", 0, 0, 0.5], ["Ni", "2g", 0, 0, 0.2535], ["Ni", "4i", 0, 0.5, 0.1302], ["Ni", "4i", 0, 0.5, 0.3763], ["Ga", "1c", 0.5, 0.5, 0], ["Si", "1d", 0.5, 0.5, 0.5], ["Si", "2h", 0.5, 0.5, 0.2508]], "relaxed_in": "r²SCAN", "before_relaxation": {"source": "a calculated one from the Alexandria database", "space_group": "P4/mmm", "cell": {"a": 3.523, "c": 14.104}, "sites": [["Ni", "1a", 0, 0, 0], ["Ni", "1b", 0, 0, 0.5], ["Ni", "2g", 0, 0, 0.2541], ["Ni", "4i", 0, 0.5, 0.131], ["Ni", "4i", 0, 0.5, 0.3767], ["Ga", "1c", 0.5, 0.5, 0], ["Si", "1d", 0.5, 0.5, 0.5], ["Si", "2h", 0.5, 0.5, 0.251]]}}, "notes_on_the_results": {"notes": ["The relaxed crystal is itself among the listed phases, one from Alexandria.", "The magnetic order is undecided, since the lowest states are too close to rank with confidence. DFT often gives a metal weak moments that the real one lacks, so this one's may not be real."]}, "run_times": {"relaxation_and_ground_state": ["The learned potential PET-OMat, first guess at the structure, which DFT may not use (16 atoms): 10 s on 4 vCPUs (AMD EPYC).", "r²SCAN single point, 10 runs (16 atoms): from 19 s (196 k-points, light settings) to 61 s (196 k-points, spin-polarised, light settings) on 4 vCPUs (Intel Xeon), summing to 6.6 min.", "r²SCAN single point, 9 runs (spin-polarised): from 30 s (32 atoms, 98 k-points, light settings) to 2.4 min (32 atoms, 128 k-points, light settings) on 16 vCPUs (Intel Xeon), summing to 10 min.", "r²SCAN relaxation (16 atoms, 256 k-points, spin-polarised, 5 steps): 29 s on 16 vCPUs (Intel Xeon).", "r²SCAN single point with band energies (16 atoms, 1,568 k-points, bands at 141 k-points, spin-polarised): 78 s on 16 vCPUs (Intel Xeon).", "Together these used 3.7 vCPU-hours."]}}